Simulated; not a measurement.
{"subject": "A step of wet etching: the Si–N bond of Si(OH)₃–NHBH₂, attacked in water by HF with H₃O⁺, with 3 further water molecules", "context": "The cluster is a free molecule that stands for one site of SiBN, with no lattice to hold it. The etchant is met in acidified HF. Clusters and etchants are crossed systematically, so this needn't be a workable etch, and one step's rate isn't a film's etch rate.", "cluster_smiles": "B[NH:2][Si:1](O)(O)O", "etchant_smiles": "[FH:3].[OH3+]", "numbered_atoms": "1 is the centre, 2 leaves it, and 3 or an atom like it attacks. Protons on N, O, S and halogens are free to move, so the names are of the starting forms.", "total_charge": 1, "method": {"search": "A learned potential (OrbMol-v2), with a correction for the solvent that we fitted to DFT, searched at random for the complexes, intermediates and saddles, with protons passing directly or by way of the other molecules. It kept only paths on which the named etchant breaks the named bond, though a water may bind the centre too, and which leave the cluster's other bonds whole. So an attack by another of the molecules, on another bond or on a capping group may be faster. Most of that search ran on a quicker network that we taught to copy the potential, which then refined the lowest. All structures are closed shells, so no path by way of radicals, or of the solid's own electrons and holes, was searched.", "structures_and_vibrations": "B3LYP-D4 in PySCF, in a C-PCM continuum of water with SMD's radii (but at least 2 Å for metals), then converged the lowest candidates, followed each saddle downhill to both its ends by relaxations in short steps, and gave the vibrations, by differences of its forces. Its basis is def2-SVP on H to F, and def2-TZVP on heavier atoms without the main groups' f functions, with diffuse functions on N, chalcogens and halogens. Every structure, vibration and energy here is from DFT or beyond. ", "energies": "Final energies are single points by PySCF, in the def2-TZVPD basis with density fitting, in SMD's continuum of water at 25 °C, with SMD18's radii for Br and I and at least 2 Å for each metal. Elements past Kr have def2's scalar-relativistic core potentials, and there is no other relativity, no spin–orbit coupling and no counterpoise correction. The second continuum is C-PCM, with 1.2 times the van der Waals radii (1.32 Å for H, and at least 2.4 Å for metals) and no surface tensions. The values in a vacuum are on the same structures. There most ions with two or more negative charges don't bind their last electrons, which only the basis holds in. CCSD(T) is a composite estimate of its basis limit in a vacuum, with ωB97M-V's solvation energy added: Hartree–Fock in quadruple zeta, MP2's correlation extrapolated from triple and quadruple zeta (both by PySCF), and Psi4's DLPNO-CCSD(T) less its local MP2 in triple zeta, with its normal cut-offs, but for a tight one on pairs and looser ones on triples. The bases are jun-cc-pV(n+d)Z for H, B to F and Al to Cl, cc-pwCVnZ for the d block, and aug-cc-pwCVnZ less its highest diffuse shell for the heavier p block, with core potentials from Cu on. The d block's outer cores and the heavier p block's d shells are correlated, and other cores are frozen. On 14 small reactions of ours, the local approximation was 0.014 eV (0.6% of their mean size) from canonical CCSD(T) on average, and at most 0.04 eV (3%), and bound every complex a little too weakly.", "charges_and_bond_orders": "Charges, Wiberg's bond orders (both in intrinsic atomic orbitals) and frontier levels are ωB97M-V's in SMD. Atoms are numbered by their lines in that point's own structure, and angles are in degrees.", "free_energies": "A free energy adds to each method's energy the zero-point and thermal terms of a rigid rotor and harmonic oscillator, with Grimme's free-rotor entropy for soft modes, at 1 mol/L. Each state is the lowest arrangement that was found for it, with no symmetry number or entropy of conformers, so values are for one bond. Changes of conformer and of hydrogen bonds, the moves of protons away from an intermediate's centre or within the reactants' and products' complexes, and a metal's uptake of water are all taken to be fast.", "barriers_and_rates": "The barrier is the largest rise in free energy along the path, from the separate reactants, their complex, or any intermediate that is reached before that rise's top. B3LYP-D4, with estimated thermal terms, judges which minima off the path are so reached. But where such a minimum seemed deep enough to raise the barrier, and its way in lay within about 30 kJ/mol of that top, ωB97M-V at 25 °C settles it for all methods. Every method's barrier is along the path that is lowest by ωB97M-V, which needn't be its own lowest. Rates are Eyring's, with no tunnelling or recrossing. The continuum is that of pure water at 25 °C at every temperature, which is a rough stand-in for a hot or concentrated bath, and its own entropy is counted in the energy. Bringing molecules together costs a gas's entropy here, so a barrier from the separate reactants probably grows too fast with temperature, by roughly 15 kJ/mol in 100 K, and these rates give no reliable activation energy."}, "known_errors": "These calculations missed their check against measurements, in every method. On 31 measured rates of molecules in water, ωB97M-V's barriers are 13 kJ/mol (17%) off on average, which is over a hundredfold in rate. It orders 49 of 53 clearly different pairs of molecules' rates rightly, but its differences are about as far off as the measured ones are large. Against 19 etch rates of Si, Ge and their compounds, each taken as one site's barrier, it's 27 kJ/mol (30%) off, and orders only 16 of 21 clear pairs rightly, so it doesn't predict selectivities. Its 22 activation energies are 30 kJ/mol (51%) too low on average. No molecule tested an oxidation, fluoride's attack on Si, or any bond of Si or Ge but Si–O, and nothing tested HfO₂, ZrO₂, a low-k film or any III–V compound but AlN. For Si–N bonds, ωB97M-V's barriers are 38 kJ/mol (40%) too low on average against six etch rates of silicon nitride, and they wrongly make it faster than silica in dilute HF. In our own tests, three new searches in place of the one, with an earlier and less thorough way of following them up, moved 102 barriers by 4 kJ/mol (6%) on average, 13 of them by over 10, and by at most 26. Converging and vibrating the structures again in a triple-zeta basis on every atom moved 21 smaller cases' barriers by 1.2 kJ/mol (1.4%) on average, and by at most 4. The forces leave out the grid's response. Adding it, on a finer grid, moved 34 structures' free energies by 0.3 kJ/mol on average (0.4% of a typical barrier), and by at most 3.", "separate_reactants": {"about": "The zero of every level is the cluster alone at 1 mol/L, and the etchant together with its waters at 1 mol/L, each in the continuum. That leaves out the coming together of HF and H₃O⁺ from a dilute bath, whose free energy is +21 kJ/mol by ωB97M-V at 1 mol/L, from three waters round each.", "cluster": {"centre": "Si3", "centre's_charge": 1.93, "centre's_neighbours": [{"atoms": "Si3–N2", "group": "NH(B), which leaves", "length_ang": 1.727, "bond_order": 0.69, "charge": -0.98, "hydrogen_bonds_accepted": 0}, {"atoms": "Si3–O4", "group": "OH", "length_ang": 1.638, "bond_order": 0.76, "charge": -0.91, "hydrogen_bonds_accepted": 0, "angle_from_the_leaving_atom": 103}, {"atoms": "Si3–O5", "group": "OH", "length_ang": 1.637, "bond_order": 0.75, "charge": -0.91, "hydrogen_bonds_accepted": 0, "angle_from_the_leaving_atom": 113}, {"atoms": "Si3–O6", "group": "OH", "length_ang": 1.637, "bond_order": 0.75, "charge": -0.91, "hydrogen_bonds_accepted": 0, "angle_from_the_leaving_atom": 114}], "highest_filled_eV": -10.914, "lowest_empty_eV": 0.656}, "etchant_with_its_waters": {"molecules": "HF + H₃O⁺ + 3 H₂O", "highest_filled_eV": -12.274, "imaginary_modes_counted_as_real_per_cm": ["30i"]}}, "mechanism": "associative: the centre takes a new group, and the bond breaks afterwards", "lowest_path_found": [{"point": "the reactants' complex", "molecules": "BSiH₆NO₃ + HF + H₃O⁺ + 3 H₂O", "free_energy_at_25_C_kJ_per_mol": {"ωB97M-V": 17.6, "PBE0-D3(BJ)": 16.5, "r²SCAN-D4": 19.3, "LC-ωPBE-D3(BJ)": 20.9, "ωB97M-V in C-PCM": 19.5}, "energy_without_thermal_terms_by_ωB97M-V_kJ_per_mol": -44.5, "centre": "Si3", "centre's_charge": 1.93, "centre's_neighbours": [{"atoms": "Si3–N2", "group": "NH(B), which leaves", "length_ang": 1.724, "bond_order": 0.7, "charge": -0.98, "hydrogen_bonds_accepted": 0}, {"atoms": "Si3–O4", "group": "OH", "length_ang": 1.631, "bond_order": 0.77, "charge": -0.91, "hydrogen_bonds_accepted": 0, "angle_from_the_leaving_atom": 105}, {"atoms": "Si3–O5", "group": "OH", "length_ang": 1.656, "bond_order": 0.69, "charge": -0.85, "hydrogen_bonds_accepted": 1, "angle_from_the_leaving_atom": 107}, {"atoms": "Si3–O6", "group": "OH", "length_ang": 1.627, "bond_order": 0.79, "charge": -0.92, "hydrogen_bonds_accepted": 0, "angle_from_the_leaving_atom": 115}]}, {"point": "saddle 1", "what": "Between the two ends of its descents, Si3–F7 forms, H18 moves from O11 to O6, H19 moves from F7 to O8 and H21 moves from O8 to O10.", "unstable_mode_per_cm": "188i", "that_mode_mostly_changes": ["Si3–F7", "F7–H19"], "free_energy_at_25_C_kJ_per_mol": {"ωB97M-V": 61.6, "PBE0-D3(BJ)": 64.4, "r²SCAN-D4": 57.6, "LC-ωPBE-D3(BJ)": 66.5, "ωB97M-V in C-PCM": 71.8}, "energy_without_thermal_terms_by_ωB97M-V_kJ_per_mol": -10.3, "centre": "Si3", "centre's_charge": 1.9, "centre's_neighbours": [{"atoms": "Si3–N2", "group": "NH(B), which leaves", "length_ang": 1.738, "bond_order": 0.69, "charge": -0.96, "hydrogen_bonds_accepted": 0}, {"atoms": "Si3–O4", "group": "OH", "length_ang": 1.642, "bond_order": 0.76, "charge": -0.9, "hydrogen_bonds_accepted": 0, "angle_from_the_leaving_atom": 117}, {"atoms": "Si3–O5", "group": "OH", "length_ang": 1.662, "bond_order": 0.71, "charge": -0.87, "hydrogen_bonds_accepted": 1, "angle_from_the_leaving_atom": 119}, {"atoms": "Si3–O6", "group": "OH", "length_ang": 1.697, "bond_order": 0.62, "charge": -0.84, "hydrogen_bonds_accepted": 1, "angle_from_the_leaving_atom": 102}, {"atoms": "Si3–F7", "group": "F", "length_ang": 2.225, "bond_order": 0.2, "charge": -0.63, "hydrogen_bonds_accepted": 1, "angle_from_the_leaving_atom": 81}], "other_changing_bonds": [{"atoms": "O6–H18", "length_ang": 1.489, "bond_order": 0.2}, {"atoms": "F7–H19", "length_ang": 1.288, "bond_order": 0.29}, {"atoms": "O8–H19", "length_ang": 1.095, "bond_order": 0.54}, {"atoms": "O8–H21", "length_ang": 1.035, "bond_order": 0.63}, {"atoms": "O10–H21", "length_ang": 1.52, "bond_order": 0.2}, {"atoms": "O11–H18", "length_ang": 1.046, "bond_order": 0.62}]}, {"point": "intermediate 1", "what": "an adduct", "molecules": "BSiH₇NO₃F + H₃O⁺ + 3 H₂O", "free_energy_at_25_C_kJ_per_mol": {"ωB97M-V": 15.5, "PBE0-D3(BJ)": 22.0, "r²SCAN-D4": 18.9, "LC-ωPBE-D3(BJ)": 22.7, "ωB97M-V in C-PCM": 18.4}, "energy_without_thermal_terms_by_ωB97M-V_kJ_per_mol": -62.8, "centre": "Si3", "centre's_charge": 1.91, "centre's_neighbours": [{"atoms": "Si3–N2", "group": "NH(B), which leaves", "length_ang": 1.749, "bond_order": 0.68, "charge": -0.96, "hydrogen_bonds_accepted": 0}, {"atoms": "Si3–O4", "group": "OH", "length_ang": 1.691, "bond_order": 0.66, "charge": -0.85, "hydrogen_bonds_accepted": 1, "angle_from_the_leaving_atom": 119}, {"atoms": "Si3–O5", "group": "OH₂", "length_ang": 1.912, "bond_order": 0.38, "charge": -0.7, "hydrogen_bonds_accepted": 0, "angle_from_the_leaving_atom": 87}, {"atoms": "Si3–O6", "group": "OH", "length_ang": 1.662, "bond_order": 0.73, "charge": -0.91, "hydrogen_bonds_accepted": 0, "angle_from_the_leaving_atom": 121}, {"atoms": "Si3–F7", "group": "F", "length_ang": 1.685, "bond_order": 0.53, "charge": -0.63, "hydrogen_bonds_accepted": 0, "angle_from_the_leaving_atom": 96}]}, {"point": "saddle 2", "what": "Between the two ends of its descents, H23 moves from O10 to N2 and H25 moves from O11 to O10.", "unstable_mode_per_cm": "969i", "that_mode_mostly_changes": ["O10–H23", "N2–H23"], "free_energy_at_25_C_kJ_per_mol": {"ωB97M-V": 60.3, "PBE0-D3(BJ)": 62.6, "r²SCAN-D4": 56.8, "LC-ωPBE-D3(BJ)": 61.5, "ωB97M-V in C-PCM": 62.9}, "energy_without_thermal_terms_by_ωB97M-V_kJ_per_mol": -3.7, "centre": "Si3", "centre's_charge": 1.92, "centre's_neighbours": [{"atoms": "Si3–N2", "group": "NH₂(B), which leaves", "length_ang": 1.829, "bond_order": 0.55, "charge": -0.93, "hydrogen_bonds_accepted": 0}, {"atoms": "Si3–O4", "group": "OH", "length_ang": 1.656, "bond_order": 0.75, "charge": -0.9, "hydrogen_bonds_accepted": 0, "angle_from_the_leaving_atom": 117}, {"atoms": "Si3–O5", "group": "OH", "length_ang": 1.669, "bond_order": 0.71, "charge": -0.88, "hydrogen_bonds_accepted": 1, "angle_from_the_leaving_atom": 115}, {"atoms": "Si3–O6", "group": "OH₂", "length_ang": 1.816, "bond_order": 0.45, "charge": -0.72, "hydrogen_bonds_accepted": 0, "angle_from_the_leaving_atom": 91}, {"atoms": "Si3–F7", "group": "F", "length_ang": 1.704, "bond_order": 0.52, "charge": -0.64, "hydrogen_bonds_accepted": 0, "angle_from_the_leaving_atom": 90}], "other_changing_bonds": [{"atoms": "N2–H23", "length_ang": 1.259, "bond_order": 0.43}, {"atoms": "O10–H23", "length_ang": 1.275, "bond_order": 0.37}]}, {"point": "intermediate 2", "what": "an adduct", "molecules": "BSiH₈NO₃F⁺ + 4 H₂O", "free_energy_at_25_C_kJ_per_mol": {"ωB97M-V": 51.0, "PBE0-D3(BJ)": 58.9, "r²SCAN-D4": 55.8, "LC-ωPBE-D3(BJ)": 54.8, "ωB97M-V in C-PCM": 49.1}, "energy_without_thermal_terms_by_ωB97M-V_kJ_per_mol": -24.9, "centre": "Si3", "centre's_charge": 1.94, "centre's_neighbours": [{"atoms": "Si3–N2", "group": "NH₂(B), which leaves", "length_ang": 1.895, "bond_order": 0.46, "charge": -0.85, "hydrogen_bonds_accepted": 0}, {"atoms": "Si3–O4", "group": "OH", "length_ang": 1.654, "bond_order": 0.73, "charge": -0.89, "hydrogen_bonds_accepted": 0, "angle_from_the_leaving_atom": 110}, {"atoms": "Si3–O5", "group": "OH", "length_ang": 1.647, "bond_order": 0.78, "charge": -0.89, "hydrogen_bonds_accepted": 0, "angle_from_the_leaving_atom": 117}, {"atoms": "Si3–O6", "group": "OH₂", "length_ang": 1.804, "bond_order": 0.46, "charge": -0.72, "hydrogen_bonds_accepted": 0, "angle_from_the_leaving_atom": 90}, {"atoms": "Si3–F7", "group": "F", "length_ang": 1.69, "bond_order": 0.53, "charge": -0.63, "hydrogen_bonds_accepted": 0, "angle_from_the_leaving_atom": 88}]}, {"point": "saddle 3", "what": "Between the two ends of its descents, H22 moves from O6 to O9.", "unstable_mode_per_cm": "504i", "that_mode_mostly_changes": ["O6–H22", "O9–H22"], "free_energy_at_25_C_kJ_per_mol": {"ωB97M-V": 50.9, "PBE0-D3(BJ)": 55.5, "r²SCAN-D4": 51.1, "LC-ωPBE-D3(BJ)": 52.3, "ωB97M-V in C-PCM": 50.4}, "energy_without_thermal_terms_by_ωB97M-V_kJ_per_mol": -14.4, "note": "By ωB97M-V, with the thermal terms, it lies under a neighbouring minimum, and so is no barrier from that side.", "centre": "Si3", "centre's_charge": 1.93, "centre's_neighbours": [{"atoms": "Si3–N2", "group": "NH₂(B), which leaves", "length_ang": 1.922, "bond_order": 0.43, "charge": -0.84, "hydrogen_bonds_accepted": 0}, {"atoms": "Si3–O4", "group": "OH", "length_ang": 1.659, "bond_order": 0.74, "charge": -0.89, "hydrogen_bonds_accepted": 0, "angle_from_the_leaving_atom": 112}, {"atoms": "Si3–O5", "group": "OH", "length_ang": 1.663, "bond_order": 0.74, "charge": -0.86, "hydrogen_bonds_accepted": 1, "angle_from_the_leaving_atom": 116}, {"atoms": "Si3–O6", "group": "OH", "length_ang": 1.745, "bond_order": 0.54, "charge": -0.81, "hydrogen_bonds_accepted": 1, "angle_from_the_leaving_atom": 90}, {"atoms": "Si3–F7", "group": "F", "length_ang": 1.706, "bond_order": 0.51, "charge": -0.64, "hydrogen_bonds_accepted": 0, "angle_from_the_leaving_atom": 86}], "other_changing_bonds": [{"atoms": "O6–H22", "length_ang": 1.217, "bond_order": 0.41}, {"atoms": "O9–H22", "length_ang": 1.194, "bond_order": 0.43}]}, {"point": "intermediate 3", "what": "an adduct", "molecules": "BSiH₇NO₃F + H₃O⁺ + 3 H₂O", "free_energy_at_25_C_kJ_per_mol": {"ωB97M-V": 15.4, "PBE0-D3(BJ)": 26.0, "r²SCAN-D4": 22.9, "LC-ωPBE-D3(BJ)": 20.1, "ωB97M-V in C-PCM": 23.4}, "energy_without_thermal_terms_by_ωB97M-V_kJ_per_mol": -47.1, "centre": "Si3", "centre's_charge": 1.94, "centre's_neighbours": [{"atoms": "Si3–N2", "group": "NH₂(B), which leaves", "length_ang": 2.099, "bond_order": 0.31, "charge": -0.82, "hydrogen_bonds_accepted": 0}, {"atoms": "Si3–O4", "group": "OH", "length_ang": 1.66, "bond_order": 0.71, "charge": -0.88, "hydrogen_bonds_accepted": 1, "angle_from_the_leaving_atom": 84}, {"atoms": "Si3–O5", "group": "OH", "length_ang": 1.678, "bond_order": 0.66, "charge": -0.85, "hydrogen_bonds_accepted": 1, "angle_from_the_leaving_atom": 85}, {"atoms": "Si3–O6", "group": "OH", "length_ang": 1.652, "bond_order": 0.74, "charge": -0.91, "hydrogen_bonds_accepted": 0, "angle_from_the_leaving_atom": 85}, {"atoms": "Si3–F7", "group": "F", "length_ang": 1.679, "bond_order": 0.55, "charge": -0.63, "hydrogen_bonds_accepted": 0, "angle_from_the_leaving_atom": 179}]}, {"point": "saddle 4", "what": "Between the two ends of its descents, Si3–N2 breaks.", "unstable_mode_per_cm": "191i", "that_mode_mostly_changes": ["N2–Si3"], "free_energy_at_25_C_kJ_per_mol": {"ωB97M-V": 13.3, "PBE0-D3(BJ)": 25.6, "r²SCAN-D4": 22.0, "LC-ωPBE-D3(BJ)": 21.8, "ωB97M-V in C-PCM": 16.0}, "energy_without_thermal_terms_by_ωB97M-V_kJ_per_mol": -43.4, "note": "By ωB97M-V, with the thermal terms, it lies under a neighbouring minimum, and so is no barrier from that side.", "centre": "Si3", "centre's_charge": 1.96, "centre's_neighbours": [{"atoms": "Si3–N2", "group": "NH₂(B), which leaves", "length_ang": 2.316, "bond_order": 0.2, "charge": -0.81, "hydrogen_bonds_accepted": 0}, {"atoms": "Si3–O4", "group": "OH", "length_ang": 1.643, "bond_order": 0.75, "charge": -0.91, "hydrogen_bonds_accepted": 0, "angle_from_the_leaving_atom": 80}, {"atoms": "Si3–O5", "group": "OH", "length_ang": 1.667, "bond_order": 0.68, "charge": -0.85, "hydrogen_bonds_accepted": 1, "angle_from_the_leaving_atom": 83}, {"atoms": "Si3–O6", "group": "OH", "length_ang": 1.643, "bond_order": 0.75, "charge": -0.9, "hydrogen_bonds_accepted": 0, "angle_from_the_leaving_atom": 82}, {"atoms": "Si3–F7", "group": "F", "length_ang": 1.659, "bond_order": 0.57, "charge": -0.62, "hydrogen_bonds_accepted": 0, "angle_from_the_leaving_atom": 179}], "other_imaginary_modes_counted_as_real_per_cm": ["45i"]}, {"point": "the products' complex", "molecules": "SiH₃O₃F + BH₄N + H₃O⁺ + 3 H₂O", "free_energy_at_25_C_kJ_per_mol": {"ωB97M-V": -46.4, "PBE0-D3(BJ)": -45.8, "r²SCAN-D4": -47.7, "LC-ωPBE-D3(BJ)": -40.3, "ωB97M-V in C-PCM": -47.6}, "energy_without_thermal_terms_by_ωB97M-V_kJ_per_mol": -111.6, "centre": "Si3", "centre's_charge": 2.02, "centre's_neighbours": [{"atoms": "Si3–N2", "group": "NH₂(B), which leaves", "length_ang": 4.077, "bond_order": 0, "charge": -0.78, "hydrogen_bonds_accepted": 1}, {"atoms": "Si3–O4", "group": "OH", "length_ang": 1.624, "bond_order": 0.75, "charge": -0.88, "hydrogen_bonds_accepted": 1}, {"atoms": "Si3–O5", "group": "OH", "length_ang": 1.634, "bond_order": 0.73, "charge": -0.88, "hydrogen_bonds_accepted": 1}, {"atoms": "Si3–O6", "group": "OH", "length_ang": 1.608, "bond_order": 0.81, "charge": -0.92, "hydrogen_bonds_accepted": 0}, {"atoms": "Si3–F7", "group": "F", "length_ang": 1.606, "bond_order": 0.63, "charge": -0.58, "hydrogen_bonds_accepted": 0}]}], "barrier": {"at_25_C_kJ_per_mol": {"ωB97M-V": 61.6, "PBE0-D3(BJ)": 64.4, "r²SCAN-D4": 57.6, "LC-ωPBE-D3(BJ)": 66.5, "ωB97M-V in C-PCM": 71.8}, "range_over_the_methods_kJ_per_mol": 14.2, "that_range_as_percent_of_ωB97M-V's_barrier": 23, "by_ωB97M-V_it_runs": "from the separate reactants to saddle 1", "its_parts_by_ωB97M-V_kJ_per_mol": {"energy_in_a_vacuum": -38.0, "the_continuum": 27.6, "zero_point_energy": 15.5, "thermal_enthalpy": -2.7, "minus_T_times_entropy": 59.1}, "the_same_rise_by_the_structures'_B3LYP-D4_kJ_per_mol": 66.8}, "rates": [{"celsius": 25, "barrier_by_ωB97M-V_kJ_per_mol": 61.6, "log10_of_the_rate_per_second_with_1_mol_per_L_of_etchant_with_its_parts_together": {"ωB97M-V": 2.0, "PBE0-D3(BJ)": 1.5, "r²SCAN-D4": 2.7, "LC-ωPBE-D3(BJ)": 1.1, "ωB97M-V in C-PCM": 0.2}}, {"celsius": 80, "barrier_by_ωB97M-V_kJ_per_mol": 72.8, "log10_of_the_rate_per_second_with_1_mol_per_L_of_etchant_with_its_parts_together": {"ωB97M-V": 2.1, "PBE0-D3(BJ)": 1.7, "r²SCAN-D4": 2.7, "LC-ωPBE-D3(BJ)": 1.4, "ωB97M-V in C-PCM": 0.6}}], "net_reaction": {"about": "That bond's reaction with the neutral reagent, between separate molecules in the continuum with no explicit water, each at 1 mol/L but for water, which is pure. Against eight measured equilibria, ωB97M-V's net reactions are 28 kJ/mol (109%) too favourable for the four in which HF replaces a borate's OH, and 6 (47%) off on average for the rest. Against the NBS tables (Wagman et al., J. Phys. Chem. Ref. Data 11, Suppl. 2, 1982), ωB97M-V in SMD hydrates a lone HF 14 kJ/mol (43%) too weakly, and a water 4 kJ/mol (16%) too strongly, which by itself makes the side with HF too high.", "smiles": "BN[Si](O)(O)O + F >> BN + O[Si](O)(O)F", "free_energy_at_25_C_kJ_per_mol": {"ωB97M-V": -91.5, "PBE0-D3(BJ)": -88.5, "r²SCAN-D4": -96.7, "LC-ωPBE-D3(BJ)": -88.7, "CCSD(T)": -91.1, "ωB97M-V in C-PCM": -93.2}, "energy_without_thermal_terms_by_ωB97M-V_kJ_per_mol": -85.7}, "other_saddles_or_held_points": {"about": "These are the structures' own B3LYP-D4 energies, with no thermal terms, above the reactants' complex. None is on the paths above.", "list": [{"between": ["the products' complex", "a side reaction's product"], "is_a_saddle": true, "energy_kJ_per_mol": 27.1, "changing_bonds_ang": ["B–O 2.86", "N–Si 2.28"]}, {"between": ["intermediate 3", "intermediate 1"], "is_a_saddle": true, "energy_kJ_per_mol": 57.7, "changing_bonds_ang": ["N–H 1.25", "O–H 1.37", "O–H 1.09", "O–H 1.29"]}, {"between": ["the reactants' complex", "the products' complex"], "is_a_saddle": true, "energy_kJ_per_mol": 71.8, "changing_bonds_ang": ["N–Si 1.89", "Si–F 2.37", "F–H 1.15", "O–H 1.20"]}]}, "starts_in_the_search": 7765, "series": ["Si(OH)₃ bound to N, in which what changes is the group that leaves", "Si(OH)₃–NHBH₂ with each etchant"], "structures_ang": {"the separate cluster": ["B -0.529 1.111 1.648", "N 0.400 0.400 0.871", "Si 0.089 -0.394 -0.631", "O 1.532 -1.084 -0.985", "O -1.148 -1.463 -0.547", "O -0.454 0.610 -1.805", "H -0.183 1.625 2.686", "H -1.674 1.200 1.268", "H 1.357 0.346 1.222", "H 1.635 -1.573 -1.815", "H -1.106 -2.162 0.122", "H 0.081 1.384 -2.036"], "the reactants' complex": ["B -2.357 -1.264 0.279", "N -1.795 -1.148 1.562", "Si -0.203 -0.601 1.932", "O -0.139 -0.573 3.562", "O -0.048 0.908 1.268", "O 1.005 -1.540 1.376", "F -1.737 2.262 0.134", "O -0.933 1.629 -2.421", "O 0.976 -1.956 -1.336", "O 2.275 1.652 0.152", "O 1.320 0.533 -2.031", "H -3.476 -1.697 0.144", "H -1.705 -0.931 -0.683", "H -2.364 -1.459 2.350", "H 0.694 -0.367 4.011", "H 0.843 1.201 0.934", "H 1.054 -1.727 0.409", "H -1.313 1.878 -1.550", "H -1.071 1.708 0.630", "H 0.387 0.965 -2.191", "H -1.566 1.003 -2.807", "H 0.092 -2.284 -1.576", "H 1.605 -2.585 -1.725", "H 3.089 1.253 0.500", "H 2.450 2.607 0.100", "H 1.184 -0.445 -1.798", "H 1.733 0.978 -1.226"], "saddle 1": ["B -1.306 1.752 -0.948", "N -0.025 1.223 -1.170", "Si 0.482 -0.400 -1.531", "O 1.269 -0.625 -2.955", "O 0.844 -1.418 -0.269", "O -0.989 -1.166 -1.892", "F 2.454 0.445 -0.940", "O 2.498 1.355 1.261", "O -0.935 -1.340 1.760", "O 0.202 1.152 2.362", "O -2.676 -1.631 -0.061", "H -1.416 2.930 -0.694", "H -2.287 1.055 -1.008", "H 0.741 1.889 -1.084", "H 2.158 -0.240 -2.992", "H 1.730 -1.287 0.101", "H -1.447 -0.871 -2.693", "H -2.023 -1.442 -0.856", "H 2.493 0.933 0.251", "H 3.149 0.873 1.799", "H 1.573 1.237 1.710", "H -3.343 -0.920 -0.054", "H -0.874 -2.028 2.442", "H -0.242 0.281 2.236", "H 0.257 1.280 3.322", "H -0.198 -1.510 1.117", "H -2.090 -1.526 0.789"], "intermediate 1": ["B -1.877 1.149 -3.177", "N -1.512 1.071 -1.824", "Si 0.001 1.402 -1.012", "O 1.202 0.212 -1.007", "O -0.735 0.513 0.513", "O 0.160 2.689 0.029", "F 0.716 2.201 -2.312", "O 0.712 0.634 2.749", "O 1.913 -1.815 2.411", "O 1.157 -2.127 0.016", "O -1.476 -2.082 0.201", "H -1.089 1.495 -4.022", "H -3.009 0.855 -3.492", "H -2.259 0.750 -1.210", "H 1.859 0.306 -1.714", "H -0.209 0.573 1.361", "H 0.583 3.463 -0.369", "H 1.312 1.398 2.727", "H -1.052 -0.423 0.419", "H 0.171 -2.296 0.083", "H 0.185 0.749 3.558", "H 2.877 -1.758 2.513", "H 1.220 -1.195 -0.412", "H 1.564 -0.917 2.633", "H 1.508 -2.029 0.992", "H -1.995 -2.292 -0.593", "H -1.927 -2.527 0.938"], "saddle 2": ["B -1.915 -0.263 -1.691", "N -0.463 -0.367 -1.634", "Si 0.331 -1.441 -0.384", "O -0.590 -2.651 0.274", "O 1.875 -0.995 0.068", "O -0.287 -0.378 0.952", "F 0.918 -2.442 -1.631", "O -2.543 -0.672 2.205", "O 0.833 1.636 2.123", "O 0.348 2.013 -1.354", "O 2.576 1.675 0.017", "H -2.541 -0.237 -0.668", "H -2.447 -0.170 -2.764", "H -0.077 -0.558 -2.564", "H -0.576 -3.480 -0.227", "H 3.473 1.914 -0.262", "H -1.172 -0.538 1.411", "H -2.464 -1.275 2.962", "H 0.233 2.398 2.159", "H 2.567 -1.443 -0.442", "H -3.232 -1.065 1.645", "H 0.178 0.425 1.370", "H -0.085 0.818 -1.444", "H -0.257 2.509 -0.776", "H 1.236 1.999 -0.884", "H 2.525 0.691 0.030", "H 1.553 1.898 1.509"], "intermediate 2": ["B -1.429 -0.523 -1.607", "N 0.052 -0.394 -1.571", "Si 0.716 -1.815 -0.507", "O -0.546 -2.694 0.103", "O 2.339 -1.853 -0.233", "O 0.594 -0.778 0.965", "F 0.827 -2.747 -1.912", "O -1.439 2.663 0.971", "O -1.665 0.052 1.988", "O 0.713 2.205 -0.602", "O 2.228 1.143 1.347", "H -2.060 0.044 -0.765", "H -1.916 -1.204 -2.463", "H 0.455 -0.513 -2.509", "H -0.837 -3.436 -0.449", "H 1.865 1.692 0.607", "H 1.295 -0.048 1.149", "H -1.602 1.768 1.345", "H -1.719 -0.034 2.954", "H 2.857 -2.335 -0.895", "H -2.257 2.893 0.505", "H -0.292 -0.505 1.358", "H 0.347 0.538 -1.195", "H 0.868 2.917 -1.240", "H -0.098 2.462 -0.085", "H 3.140 0.929 1.098", "H -2.439 -0.425 1.643"], "saddle 3": ["B -1.855 -0.650 -1.686", "N -0.492 -0.079 -1.583", "Si 0.593 -1.279 -0.546", "O -0.208 -2.681 -0.166", "O 2.128 -0.750 -0.191", "O 0.015 -0.549 0.929", "F 1.117 -1.913 -2.041", "O -2.326 -1.214 2.004", "O 0.479 1.713 1.623", "O -0.548 2.706 -0.635", "O 3.077 1.408 1.268", "H -2.647 -0.373 -0.832", "H -2.090 -1.388 -2.600", "H -0.048 -0.005 -2.506", "H -0.135 -3.387 -0.826", "H 3.575 1.128 2.052", "H -0.862 -0.847 1.303", "H -3.004 -1.237 1.310", "H 0.135 2.242 0.853", "H 2.786 -0.952 -0.874", "H -2.338 -2.106 2.387", "H 0.247 0.587 1.299", "H -0.500 0.862 -1.142", "H -0.011 3.308 -1.177", "H -1.425 3.120 -0.589", "H 2.855 0.577 0.788", "H 1.481 1.760 1.580"], "intermediate 3": ["B -0.340 -1.505 1.373", "N -0.939 -0.814 0.244", "Si 0.083 -1.198 -1.549", "O -0.819 0.066 -2.137", "O 1.470 -0.833 -0.677", "O -0.575 -2.707 -1.424", "F 0.908 -1.488 -2.982", "O -3.348 1.067 -1.441", "O -0.711 2.181 0.663", "O 2.506 0.992 3.046", "O 1.752 1.414 0.639", "H 0.430 -0.913 2.077", "H -0.622 -2.658 1.563", "H -1.877 -1.147 0.008", "H -0.655 0.283 -3.069", "H 2.065 1.230 1.602", "H -0.351 -3.308 -2.151", "H -2.477 0.700 -1.704", "H -0.958 2.799 -0.044", "H 2.294 -0.964 -1.176", "H -3.986 0.611 -2.009", "H 0.804 1.789 0.677", "H -0.957 0.210 0.341", "H 2.183 0.130 3.355", "H 3.472 0.948 3.139", "H 1.685 0.531 0.152", "H -1.035 2.583 1.485"], "saddle 4": ["B -0.323 -1.258 1.331", "N -0.931 -0.515 0.277", "Si 0.152 -0.934 -1.728", "O -0.793 0.332 -2.181", "O 1.520 -0.569 -0.847", "O -0.523 -2.417 -1.515", "F 0.912 -1.219 -3.175", "O -3.611 -1.459 -0.632", "O -0.569 2.566 0.608", "O 2.612 1.153 2.903", "O 1.835 1.645 0.515", "H 0.520 -0.740 2.017", "H -0.644 -2.407 1.503", "H -1.861 -0.821 -0.038", "H -0.704 0.599 -3.109", "H 2.155 1.432 1.469", "H -0.366 -3.043 -2.239", "H -3.485 -1.818 -1.524", "H -0.769 3.216 -0.085", "H 2.351 -0.700 -1.334", "H -4.251 -0.740 -0.753", "H 0.904 2.062 0.573", "H -0.875 0.505 0.332", "H 2.247 0.303 3.201", "H 3.576 1.053 2.975", "H 1.733 0.776 0.011", "H -0.813 2.997 1.444"], "the products' complex": ["B 0.998 1.080 -3.059", "N 0.950 2.312 -2.402", "Si 1.605 0.243 1.050", "O 0.659 1.386 0.387", "O 1.748 -0.959 -0.048", "O 1.061 -0.202 2.496", "F 3.063 0.860 1.323", "O -0.982 -1.970 2.677", "O -0.572 -1.718 -1.392", "O -2.200 -1.146 0.488", "O -2.077 1.389 0.686", "H -0.035 0.555 -3.403", "H 2.066 0.549 -3.246", "H 0.092 2.853 -2.310", "H 0.788 1.647 -0.553", "H 2.329 -1.717 0.122", "H 0.316 -0.850 2.587", "H 1.785 2.852 -2.184", "H -1.778 -1.513 1.326", "H -1.521 -1.885 3.482", "H -0.690 -2.897 2.658", "H 0.306 -1.480 -1.019", "H -0.686 -1.136 -2.161", "H -1.565 -1.378 -0.297", "H -2.199 -0.116 0.586", "H -2.363 1.725 1.550", "H -1.100 1.518 0.659"]}, "run_times": ["search by a learned potential (OrbMol-v2) plus a model of solvation (27 atoms): 782 s on 32 vCPUs (AMD EPYC).", "convergence of saddles, with the descents to their ends, by B3LYP-D4 in C-PCM water, in PySCF, 6 runs (27 atoms): 682 to 1,203 s each on 8 vCPUs (AMD EPYC, Intel Xeon).", "relaxation of the lowest candidates by B3LYP-D4 in C-PCM water, in PySCF, 6 runs (27 atoms): 270 to 632 s each on 8 vCPUs (AMD EPYC, Intel Xeon).", "vibrations by B3LYP-D4 in C-PCM water, in PySCF, 10 runs (27 atoms): 706 to 939 s each on 16 vCPUs (AMD EPYC, Intel Xeon).", "def2-TZVPD single points in PySCF, in four functionals in SMD water, and in ωB97M-V also in C-PCM and a vacuum, 17 runs (2 to 27 atoms): 11 to 1,086 s each on 4 vCPUs (AMD EPYC, Intel Xeon).", "search by a learned potential (OrbMol-v2) plus a model of solvation, 3 runs (12 to 15 atoms): 90 to 392 s each on 16 vCPUs (AMD EPYC, Intel Xeon).", "relaxation of the lowest candidates by B3LYP-D4 in C-PCM water, in PySCF, 9 runs (2 to 15 atoms): 12 to 165 s each on 4 vCPUs (AMD EPYC, Intel Xeon).", "vibrations by B3LYP-D4 in C-PCM water, in PySCF, 5 runs (2 to 15 atoms): 7 to 311 s each on 4 vCPUs (AMD EPYC).", "search by a learned potential (OrbMol-v2) plus a model of solvation, 3 runs (2 to 8 atoms): 11 to 142 s each on 4 vCPUs (AMD EPYC, Intel Xeon)."]}